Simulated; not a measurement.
{"formula": "MnFe", "space_group": "P4/nmm", "property": "Bader charges", "method": {"name": "r²SCAN, with Bader's analysis of the density", "program": "our DFT code", "known_error": "In our tests on over 100 crystals, our DFT code's and VASP's mean charges of an element differed by 0.01 e in the median, and by about 0.3 e at most, in perchlorates, where our DFT code's match a calculation with all the electrons."}, "notes": ["A Bader charge is not an oxidation state: in a salt it's usually smaller, and in an alloy it also counts how the atoms share the space.", "Our own script averages the atoms' charges, and gives any maximum of the density on a bond between two like atoms of a non-metal or metalloid to those atoms.", "Electrons between the atoms, as in an electride, count as an atom's unless the density has a maximum there.", "The remaining notes are on the crystal's structure and ground state.", "r²SCAN puts the magnetic metals Cr, Fe and Co too low in energy beside many of their compounds, so one that has been made can seem unstable, most of all where that element is among its competing phases.", "r²SCAN can give a metal moments that are too large, or that the real one lacks, and can choose the wrong order.", "r²SCAN's large moments on Mn made several metals' volumes over 5% too large in our tests."], "values": {"mean_charges_e": {"Mn": 0.1, "Fe": -0.1}, "mean_basin_volumes_Å3": {"Mn": 13.2, "Fe": 13.1}}, "structure": {"origin_choice": 2, "cell": {"a": 2.69, "c": 7.257}, "sites": [["Mn", "2c", 0.25, 0.25, 0.1312], ["Fe", "2c", 0.25, 0.25, 0.6197]], "relaxed_in": "r²SCAN", "starting_structure": "a calculated one from the Alexandria database"}, "ground_state": {"method": "r²SCAN", "program": "our DFT code", "energy_above_hull_meV_per_atom": 82, "magnetic_order": "antiferromagnetic"}, "run_times": {"this_property": ["Our DFT code, r²SCAN single point with Bader charges (8 atoms, 900 k-points, spin-polarised): 1.8 min on 4 vCPUs (Intel Xeon)."]}}